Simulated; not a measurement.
{"formula": "NaLiPaI6", "space_group": "P-31c", "property": "orbital make-up of the electronic states", "method": {"name": "r²SCAN+rVV10, with Löwdin's projections of the states", "program": "our DFT code", "known_error": "In our tests on 61 crystals, our DFT code and VASP agreed within 0.05 eV on a centre and 1 point on a share nine times in ten, but another choice of orbitals often changes a share by 10 to 60% of itself, and typically moves a centre by 0.1 eV, or by 0.3 for an early metal's d and 0.7 for a metal's p."}, "notes": ["Our DFT code projects the states on free atoms' orbitals, made orthogonal by Löwdin's method, and our own script averages over energy, so counts and shares are approximate.", "A shell's centre is the mean energy of the middle 80% of its filled states, over all its element's atoms, and its marks are the means around their 10% and 90% points. Its count includes its share of the bonds, so a formally empty shell has one too.", "Energies are from the valence-band top, and states are counted down to −12 eV, or −17 for Pa 6d and I 5p. A shell may have gaps between its marks, so its centre is a mean and needn't be a level. Weight in a distant band can pull a mark far out, and the centre too.", "In reality the 5f states of Pa are much changed by spin–orbit coupling and by correlation, which are left out, so their figures are only a rough guide.", "The shares of the highest filled and the lowest empty state are means over any states that are degenerate with them. Those within 0.3 eV can differ, since a flatter band nearby can outweigh that state.", "The rest of the states lies in shells that aren't named, such as most elements' outer s, or in no orbital, as between the atoms. Most metals' empty p shells aren't projected on, so their neighbours' counts and shares take in part of that weight.", "The d shell of Pa is wide enough to take in part of the neighbours' states, so its weight in the filled states can be too high.", "These states are calculated without spin–orbit coupling, which would split I 5p.", "The remaining notes are on the crystal's structure and ground state.", "Few compounds of Pa have been made, so a missing competing phase is likelier than usual.", "A partly filled 5f shell has several states in r²SCAN, and a calculation can end in one that is up to 0.1 eV per atom above the lowest, with another gap and another ranking of the magnetic orders.", "r²SCAN puts the filled 5f levels of protactinium too high and the empty ones too low, so the real gap may be much wider than r²SCAN's, as it was by 1.5 to 2 eV in our tests of three dioxides.", "With spin–orbit coupling a gap in r²SCAN+rVV10 is usually too narrow, so it needn't be nearer the real one than the gap without.", "r²SCAN+rVV10 can choose the wrong magnetic order, or give one to a crystal that really has none."], "caution": "The crystal's structure or ground state is in some doubt; see the notes after the results.", "values": {"filled_shells": {"Pa 6d": {"electrons_per_atom": 2.4, "centre_eV": null, "lower_mark_eV": null, "upper_mark_eV": -2.3}, "Pa 5f": {"electrons_per_atom": 1.8, "centre_eV": -0.9, "lower_mark_eV": -2.6, "upper_mark_eV": 0.0}, "I 5p": {"electrons_per_atom": 5.3, "centre_eV": -2.62, "lower_mark_eV": -3.8, "upper_mark_eV": -1.7}}, "shares_within_0.3_eV_of_the_valence_band_top_percent": {"Pa 5f": 100}, "shares_within_0.3_eV_of_the_conduction_band_bottom_percent": {"Pa 5f": 86, "I 5p": 11, "the rest": 3}, "shares_of_the_highest_filled_state_percent": {"Pa 5f": 99}, "shares_of_the_lowest_empty_state_percent": {"Pa 5f": 85, "I 5p": 12, "the rest": 3}}, "structure": {"cell": {"a": 7.545, "c": 14.092}, "sites": [["Na", "2b", 0, 0, 0], ["Li", "2c", "1/3", "2/3", 0.25], ["Pa", "2d", "2/3", "1/3", 0.25], ["I", "12i", 0.0043, 0.3502, 0.1268]], "relaxed_in": "r²SCAN+rVV10", "starting_structure": "a calculated one from the Alexandria database"}, "ground_state": {"method": "r²SCAN+rVV10", "program": "our DFT code", "energy_above_hull_meV_per_atom": 12, "magnetic_order": "antiferromagnetic", "kind_of_order_is_decided_in_this_method": false}, "notes_on_the_results": {"notes": ["Part of Pa 6d lies far down, among the s bands, which pull its lower mark down to −12.8 eV, and can pull its centre too, which comes out at −4.36 eV, so neither is given as a value.", "The remaining notes are on the crystal's structure and ground state.", "The ground state's moments on protactinium are the spins alone, without the orbital moments that spin–orbit coupling brings. The real moments on protactinium, and their order, may be quite different, or they may vanish.", "The magnetic order is undecided, since the lowest states are too close to rank with confidence. The spins lie 7.5 Å or more apart and hardly couple, so they would be paramagnetic at all but the lowest temperatures."]}, "run_times": {"this_property": ["Our DFT code, r²SCAN+rVV10 single point with density of states (18 atoms, 48 k-points, 324-point k-mesh for the density of states, spin-polarised): 4.7 min on 16 vCPUs (Intel Xeon)."]}}